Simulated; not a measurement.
{"formula": "Li4MnNbW2O12", "space_group": "P1", "property": "magnetic ground state among collinear orders", "method": {"name": "r²SCAN+U (U = 1.7 eV on Mn and 3 eV on W)", "program": "dft", "known_error": "On oxides and halides with a U in our tests, it told rightly whether a magnet has a net moment or is an antiferromagnet in 158 of 184, missed measured ordered moments by 0.3 μB on average, and gave an order to 10 of 11 that really have none. Its competing phases and elements may have used any of our builds. Put on one zero, their energies agreed within 0.13 meV per atom in nine of ten, but about one magnetic run in fifty ended in another state."}, "notes": ["The moments are spins alone, and a site's is that within a sphere whose radius is about 0.4 of its atom's shortest bond.", "A label such as O6 counts that element's sites, in the structure's order.", "The values with spin–orbit coupling rest on a further run, with no atom moved and the spins started along c. All the others leave it out.", "In our tests on oxides, the gap in r²SCAN with a U missed measured ones by 0.5 eV on average, and was about as often too wide as too narrow."], "caution": "Some of these results are doubtful; see the notes after them.", "values": {"magnetic_order": "antiferromagnetic", "kind_of_order_is_decided_in_this_method": true, "net_moment_μB_per_formula_unit": 0.0, "site_moments_μB": {"Mn": [3.33, -3.33], "O6": [0.04, -0.04]}, "with_spin_orbit": {"sizes_of_spin_moments_μB": {"Mn": 3.33}}, "without_it_on_the_same_k_points": {"sizes_of_spin_moments_μB": {"Mn": 3.33}}, "list_of_orders": [{"order": "the ground state's order (spins opposed in none of the Mn–Mn pairs at 5.04 Å, none at 5.36 Å and all at 7.59 Å)", "energy_meV_per_magnetic_atom": -2.0}, {"order": "spins opposed in all of the Mn–Mn pairs at 5.04 Å, all at 5.36 Å and all at 7.59 Å", "energy_meV_per_magnetic_atom": -0.8}, {"order": "parallel spins", "energy_meV_per_magnetic_atom": 0}, {"order": "spins opposed in all of the Mn–Mn pairs at 5.04 Å, all at 5.36 Å and none at 7.59 Å", "energy_meV_per_magnetic_atom": 1.3}]}, "structure": {"cell": {"a": 5.039, "b": 5.364, "c": 7.585, "alpha": 94.9, "beta": 90.83, "gamma": 90}, "sites": [["Li", "1a", 0, 0, 0], ["Li", "1a", 0.0016, 0.0202, 0.4612], ["Li", "1a", 0.5037, 0.4776, -0.0018], ["Li", "1a", 0.512, 0.4661, 0.4726], ["Mn", "1a", 0.5039, 0.0643, 0.1954], ["Nb", "1a", 0.0023, 0.5481, 0.7174], ["W", "1a", 0.015, 0.5703, 0.2133], ["W", "1a", 0.4965, 0.0445, 0.6933], ["O", "1a", 0.1311, 0.5917, 0.4416], ["O", "1a", 0.184, 0.8989, 0.7542], ["O", "1a", 0.2026, 0.2789, 0.1307], ["O", "1a", 0.3021, 0.7675, 0.1294], ["O", "1a", 0.3293, 0.3995, 0.7563], ["O", "1a", 0.3769, 0.1078, 0.465], ["O", "1a", 0.6379, 0.0951, 0.9175], ["O", "1a", 0.6876, 0.7653, 0.6193], ["O", "1a", 0.7048, 0.3843, 0.2434], ["O", "1a", 0.8133, 0.2669, 0.6194], ["O", "1a", 0.8201, 0.88, 0.2412], ["O", "1a", 0.877, 0.5809, 0.9455]], "relaxed_in": "r²SCAN+U (U = 1.7 eV on Mn and 3 eV on W)", "starting_structure": "a calculated one from the Materials Project"}, "ground_state": {"method": "r²SCAN+U", "program": "dft", "energy_above_hull_meV_per_atom": 35}, "notes_on_the_results": {"notes": ["By their coarse meshes of k-points, the list's energies can be several meV off.", "Spins are parallel out to 7.36 Å, and opposed in all of the Mn–Mn pairs at 7.59 Å and in all at 8.91 Å. The spins form alternating (001) layers, 7.6 Å apart.", "This is the lowest state found from nine collinear starts. The list's distances and energies, per Mn, are from rougher runs with fewer k-points, on the structure relaxed from parallel spins. With the full k-points, and relaxed only where that promised a gain, this state lies 2.0 meV per Mn below parallel spins. Relaxing this order promised next to no gain, so its structure is the one to which the parallel start relaxed. The list leaves out further states, from +2.5 up.", "The electrons with a U may settle in several states, and this is the lowest that a search found in this cell."]}}